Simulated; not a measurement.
{"material": "amorphous Ti₀.₉Ta₀.₁O₂.₀₅ on monolayer MoSe₂", "family": "amorphous insulators on monolayer channels", "design": {"channel": "MoSe2", "host": "Ti", "guest": "Ta", "share": 0.1, "nitrogen": 0}, "what": "one periodic stack of amorphous Ti₀.₉Ta₀.₁O₂.₀₅ and monolayer MoSe₂, with two interfaces", "formula": "Mo12Ta4Ti36H8O86Se24", "method": "A stack is periodic, with one perfect trigonal prismatic sheet of 12 formula units between the two faces of a film of the insulator. The film was melted and quenched alone by the learned potential PET-MAD, with every mass set to 25 u, and four hydrogens on each face, which extra anions balance (two H₂O in an oxide). Restraints kept it within 21 Å, the anions apart, and each hydrogen on an anion near its face. That potential, with D3's dispersion, laid the sheet on the film and set the stack's height. Then r²SCAN+rVV10 relaxed its atoms for up to about eight steps at Γ, and r²SCAN at one other k-point lined up the sheet and the film's middle by the potentials at their atoms. The insulator's edges are medians over 6 cells of the glass alone, which PET-MAD quenched and r²SCAN relaxed. They are from PBE0 with 1/ε∞ of exact exchange, in one snapshot of PET-MAD's zero-point and 300 K vibrations. The sheet is cut from the 2H crystal, as r²SCAN+rVV10 relaxes that. Its edges are the free sheet's in HSE06, each moved as spin–orbit coupling moves r²SCAN's. The code is our DFT code, but for the crystal, the spin–orbit shifts and the glass's ε∞, which are VASP's.", "check_against_measurements": {"summary": "This method failed its check, against 20 barriers for holes by photoemission on MoS₂ and WS₂ of one or more layers. A change of insulator was 1.31 eV off (root mean square), where 0.5 was allowed and predicting no change gives 1.28. The values were 1.0 eV off, and the worst, one each of TiO₂ and ZnO, 2.5 eV. Three changes of channel on silica were 0.95 eV off, against 0.57. Six conduction edges by internal photoemission were from 0.4 eV too low to 1.4 eV too high. These figures are from before hydrogen was tethered to the anions in the melt. The channel's gap, which the barrier for electrons subtracts, is unchecked, as are the density, the permittivity and the bonds.", "properties": {}}, "caveats": ["The barriers rest on the dipoles of the film's faces, which the potential and the assumed amount of hydrogen set, and the standard errors leave that out. The potential feels no long-range field, and nothing keeps a film unpolarised. So a stack's barriers are for the film's middle, between faces whose own can differ by 2 eV. An insulator that is grown on a sheet may meet it quite differently, and its screening of the sheet's gap isn't included.", "A stack has a gap if r²SCAN gives it over 0.3 eV at its one k-point. The others are averaged in, and the mean is unsound if they are the majority.", "By our own rule, a cell is partly crystallised if its cations' strongest Bragg peak is over half a perfect crystal's. Glassy ones have 0.15 to 0.4 of it, and some lie between.", "The hybrid's gaps of these glasses can miss those of real films by about 2 eV either way. Silica's is 9.9 eV against a measured 8.9 (Afanas'ev and Stesmans, 2000).", "The quick quench leaves defects in some films, such as molecules of water, or silicon with under four anions."], "this_stack": {"electron_barrier_ev": -0.402, "hole_barrier_ev": 3.257, "r2scan_gap_at_one_k_point_ev": 0.954}, "mean_of_all_stacks": {"electron_barrier_ev": 0.052, "hole_barrier_ev": 2.803, "percent_with_a_gap": 100.0}, "partly_crystallised": false, "strongest_bragg_peak_of_the_cations": 0.282, "closest_pair_across_without_hydrogen": {"atoms": "Se–O", "angstrom": 3.04}, "hydrogens_on_no_anion": 0, "oxygens_with_two_or_more_hydrogens": 3, "quench_ps": 14.4, "structure_from_learned_potential": {"lattice_angstrom": [[11.46, 0.0, 0.0], [-5.73, 9.924, 0.0], [0.0, 0.0, 24.963]], "sites_fractional": [["Mo", 0.1725, 0.6737, 0.063], ["Se", 0.8394, 0.34, 0.9969], ["Se", 0.8382, 0.3411, 0.129], ["Mo", 0.3388, 0.0072, 0.0631], ["Se", 0.0061, 0.6736, 0.9964], ["Se", 0.0054, 0.6735, 0.1291], ["Mo", 0.1738, 0.1746, 0.063], ["Se", 0.8388, 0.8393, 0.997], ["Se", 0.8384, 0.8392, 0.1288], ["Mo", 0.3394, 0.5069, 0.0629], ["Se", 0.0074, 0.1761, 0.998], ["Se", 0.0069, 0.1734, 0.129], ["Mo", 0.505, 0.8392, 0.0626], ["Se", 0.1723, 0.5068, 0.9968], ["Se", 0.1731, 0.5075, 0.1296], ["Mo", 0.506, 0.3405, 0.0628], ["Se", 0.1723, 0.0071, 0.9965], ["Se", 0.1721, 0.0076, 0.1292], ["Mo", 0.672, 0.6726, 0.0626], ["Se", 0.3398, 0.341, 0.9965], ["Se", 0.3397, 0.3406, 0.1292], ["Mo", 0.8397, 0.0065, 0.0632], ["Se", 0.5055, 0.673, 0.9962], ["Se", 0.5059, 0.6737, 0.129], ["Mo", 0.6724, 0.174, 0.0631], ["Se", 0.3385, 0.8405, 0.9966], ["Se", 0.3392, 0.8406, 0.1292], ["Mo", 0.8388, 0.507, 0.0626], ["Se", 0.5061, 0.1735, 0.9966], ["Se", 0.5055, 0.1738, 0.1293], ["Mo", 0.0056, 0.84, 0.0629], ["Se", 0.6724, 0.5064, 0.9962], ["Se", 0.6723, 0.5067, 0.1289], ["Mo", 0.006, 0.341, 0.0637], ["Se", 0.6727, 0.0071, 0.9972], ["Se", 0.6716, 0.0059, 0.1287], ["O", 0.1357, 0.945, 0.4457], ["Ti", 0.5169, 0.4825, 0.7122], ["O", 0.8614, 0.0978, 0.6759], ["O", 0.3793, 0.8936, 0.5721], ["O", 0.8979, 0.9568, 0.2458], ["O", 0.5645, 0.0283, 0.3684], ["Ti", 0.7352, 0.1844, 0.8145], ["O", 0.4853, 0.3052, 0.719], ["Ti", 0.4913, 0.0596, 0.5344], ["Ti", 0.2402, 0.9932, 0.3067], ["O", 0.357, 0.9177, 0.4689], ["O", 0.8684, 0.4086, 0.5141], ["Ti", 0.2027, 0.921, 0.7451], ["O", 0.8532, 0.3297, 0.8581], ["Ta", 0.775, 0.1173, 0.3607], ["O", 0.1268, 0.0594, 0.3076], ["Ti", 0.5746, 0.896, 0.8412], ["Ti", 0.8875, 0.6291, 0.7443], ["O", 0.2705, 0.8623, 0.7969], ["Ti", 0.9478, 0.007, 0.3144], ["O", 0.6889, 0.3315, 0.6543], ["O", 0.2943, 0.6115, 0.7622], ["O", 0.7371, 0.5049, 0.4617], ["Ti", 0.284, 0.7194, 0.8195], ["Ti", 0.5189, 0.9437, 0.4369], ["O", 0.1374, 0.3247, 0.4829], ["Ti", 0.2392, 0.7532, 0.5206], ["O", 0.1928, 0.8614, 0.669], ["O", 0.1179, 0.4552, 0.685], ["O", 0.7151, 0.2036, 0.3082], ["O", 0.5168, 0.6397, 0.5557], ["O", 0.428, 0.1151, 0.6025], ["O", 0.98, 0.9225, 0.6447], ["O", 0.0931, 0.235, 0.7165], ["O", 0.5657, 0.6505, 0.7552], ["Ti", 0.3107, 0.0789, 0.4426], ["O", 0.3127, 0.2354, 0.4273], ["O", 0.9172, 0.7527, 0.4643], ["O", 0.1856, 0.0672, 0.7615], ["Ti", 0.5666, 0.1969, 0.7011], ["O", 0.8036, 0.671, 0.8026], ["O", 0.3476, 0.7558, 0.6648], ["O", 0.1658, 0.9491, 0.5684], ["Ti", 0.204, 0.5952, 0.6335], ["O", 0.4116, 0.776, 0.8719], ["O", 0.6206, 0.842, 0.6775], ["Ti", 0.4172, 0.5028, 0.5972], ["O", 0.5727, 0.9286, 0.5092], ["O", 0.0751, 0.669, 0.4893], ["O", 0.1375, 0.8457, 0.3488], ["O", 0.0149, 0.1223, 0.8168], ["Ti", 0.0428, 0.8131, 0.6244], ["O", 0.1217, 0.5975, 0.8468], ["O", 0.3675, 0.0689, 0.7062], ["O", 0.9235, 0.3479, 0.619], ["O", 0.0593, 0.2191, 0.5949], ["O", 0.1282, 0.3844, 0.8081], ["Ti", 0.3001, 0.3323, 0.4814], ["Ti", 0.2909, 0.1981, 0.7158], ["Ti", 0.9937, 0.4362, 0.8159], ["O", 0.6315, 0.2096, 0.7675], ["O", 0.8562, 0.1541, 0.5095], ["O", 0.7345, 0.0012, 0.4278], ["Ti", 0.8884, 0.5956, 0.5079], ["Ti", 0.2073, 0.4198, 0.7445], ["Ti", 0.7445, 0.9487, 0.5087], ["O", 0.8795, 0.6218, 0.3694], ["O", 0.5485, 0.0369, 0.6708], ["O", 0.5907, 0.1336, 0.463], ["Ti", 0.9003, 0.1026, 0.7522], ["Ti", 0.0312, 0.1805, 0.5239], ["O", 0.9429, 0.7491, 0.5585], ["O", 0.258, 0.5103, 0.5906], ["O", 0.7359, 0.7181, 0.6329], ["O", 0.2113, 0.8968, 0.2449], ["O", 0.8758, 0.0236, 0.8994], ["O", 0.7737, 0.5059, 0.5739], ["O", 0.5393, 0.4662, 0.638], ["O", 0.7304, 0.9306, 0.3331], ["O", 0.8292, 0.2616, 0.4105], ["O", 0.4888, 0.8462, 0.7744], ["O", 0.684, 0.7836, 0.4747], ["O", 0.37, 0.0713, 0.3748], ["Ti", 0.0067, 0.2683, 0.6534], ["O", 0.6673, 0.1877, 0.5565], ["Ti", 0.9931, 0.7943, 0.3934], ["O", 0.6503, 0.6459, 0.3802], ["O", 0.8944, 0.2581, 0.7664], ["O", 0.3973, 0.1443, 0.5093], ["O", 0.367, 0.3478, 0.5547], ["Ta", 0.5438, 0.1781, 0.335], ["Ti", 0.2918, 0.1489, 0.5771], ["O", 0.141, 0.6738, 0.5893], ["Ti", 0.0332, 0.9052, 0.5102], ["Ti", 0.7078, 0.5238, 0.3929], ["O", 0.9025, 0.8815, 0.3728], ["O", 0.7686, 0.9454, 0.5824], ["Ti", 0.7762, 0.2461, 0.4811], ["Ti", 0.6887, 0.8174, 0.3932], ["O", 0.8364, 0.9013, 0.7374], ["Ti", 0.7309, 0.7687, 0.7884], ["O", 0.6037, 0.3529, 0.36], ["O", 0.3402, 0.3743, 0.7499], ["O", 0.8451, 0.1744, 0.2236], ["O", 0.2561, 0.186, 0.6438], ["Ta", 0.8016, 0.9041, 0.6504], ["Ti", 0.7371, 0.5647, 0.6386], ["Ta", 0.4649, 0.732, 0.7148], ["O", 0.3244, 0.6706, 0.4989], ["O", 0.7021, 0.5423, 0.715], ["O", 0.9325, 0.5103, 0.7658], ["Ti", 0.3817, 0.9528, 0.6438], ["O", 0.9215, 0.65, 0.6642], ["O", 0.0296, 0.7932, 0.752], ["O", 0.4229, 0.5054, 0.4604], ["O", 0.1716, 0.1357, 0.5179], ["O", 0.4044, 0.555, 0.6766], ["O", 0.9469, 0.1624, 0.3322], ["O", 0.6227, 0.061, 0.8674], ["O", 0.5071, 0.779, 0.4143], ["Ti", 0.7794, 0.3456, 0.5911], ["O", 0.6802, 0.8152, 0.8514], ["Ti", 0.484, 0.6712, 0.4843], ["O", 0.9326, 0.9869, 0.5032], ["O", 0.4282, 0.1287, 0.2785], ["O", 0.7413, 0.0268, 0.7916], ["H", 0.9271, 0.2125, 0.2441], ["H", 0.8274, 0.9722, 0.2326], ["H", 0.1331, 0.8081, 0.2444], ["H", 0.7851, 0.1898, 0.2463], ["H", 0.8046, 0.9359, 0.8852], ["H", 0.8283, 0.0692, 0.9107], ["H", 0.9637, 0.0882, 0.8518], ["H", 0.0787, 0.2199, 0.8204]]}, "structure_after_r2scan": {"lattice_angstrom": [[11.46, 0.0, 0.0], [-5.73, 9.924, 0.0], [0.0, 0.0, 24.963]], "sites_fractional": [["Mo", 0.1974, 0.6868, 0.0629], ["Se", 0.8641, 0.3538, 0.9963], ["Se", 0.8633, 0.3546, 0.1292], ["Mo", 0.3641, 0.0201, 0.0629], ["Se", 0.031, 0.687, 0.9962], ["Se", 0.0308, 0.6866, 0.1295], ["Mo", 0.1986, 0.1869, 0.0625], ["Se", 0.8636, 0.8509, 0.9972], ["Se", 0.8634, 0.8519, 0.1292], ["Mo", 0.3637, 0.5197, 0.0626], ["Se", 0.032, 0.1887, 0.9971], ["Se", 0.0326, 0.1867, 0.1289], ["Mo", 0.5291, 0.8518, 0.0622], ["Se", 0.1969, 0.5201, 0.9961], ["Se", 0.1978, 0.5204, 0.1296], ["Mo", 0.5309, 0.353, 0.0627], ["Se", 0.1974, 0.0196, 0.996], ["Se", 0.198, 0.0211, 0.1294], ["Mo", 0.6962, 0.6854, 0.0629], ["Se", 0.3648, 0.3535, 0.996], ["Se", 0.3644, 0.3533, 0.1292], ["Mo", 0.8643, 0.0193, 0.063], ["Se", 0.5301, 0.6856, 0.9957], ["Se", 0.5297, 0.6863, 0.1293], ["Mo", 0.6972, 0.187, 0.0629], ["Se", 0.3628, 0.8534, 0.9961], ["Se", 0.3642, 0.8534, 0.1294], ["Mo", 0.8638, 0.5205, 0.0627], ["Se", 0.5307, 0.1865, 0.9961], ["Se", 0.5307, 0.1865, 0.1296], ["Mo", 0.0313, 0.8535, 0.0631], ["Se", 0.6971, 0.5197, 0.996], ["Se", 0.6969, 0.5195, 0.1295], ["Mo", 0.0306, 0.3542, 0.0633], ["Se", 0.6972, 0.0201, 0.9967], ["Se", 0.6953, 0.0178, 0.1286], ["O", 0.1288, 0.9402, 0.4462], ["Ti", 0.5067, 0.479, 0.7123], ["O", 0.8579, 0.0948, 0.6759], ["O", 0.3694, 0.889, 0.5721], ["O", 0.8919, 0.9546, 0.2485], ["O", 0.558, 0.0222, 0.3693], ["Ti", 0.7255, 0.18, 0.8142], ["O", 0.4738, 0.3007, 0.7182], ["Ti", 0.4836, 0.0544, 0.5349], ["Ti", 0.2325, 0.985, 0.3067], ["O", 0.3491, 0.9129, 0.4693], ["O", 0.8588, 0.4042, 0.5136], ["Ti", 0.1922, 0.9176, 0.7448], ["O", 0.8437, 0.3252, 0.8565], ["Ta", 0.7691, 0.1112, 0.3607], ["O", 0.1251, 0.0567, 0.3115], ["Ti", 0.5662, 0.892, 0.8421], ["Ti", 0.8779, 0.6249, 0.7439], ["O", 0.2631, 0.858, 0.7945], ["Ti", 0.9447, 0.0033, 0.316], ["O", 0.6778, 0.3277, 0.6533], ["O", 0.2875, 0.6105, 0.7623], ["O", 0.7267, 0.5009, 0.4619], ["Ti", 0.2734, 0.7145, 0.8196], ["Ti", 0.5095, 0.9369, 0.4369], ["O", 0.1304, 0.3238, 0.4835], ["Ti", 0.231, 0.7509, 0.5204], ["O", 0.1827, 0.8548, 0.6695], ["O", 0.1084, 0.4529, 0.6856], ["O", 0.7084, 0.1935, 0.3078], ["O", 0.5068, 0.6381, 0.5576], ["O", 0.42, 0.1101, 0.6023], ["O", 0.9728, 0.918, 0.6454], ["O", 0.095, 0.2354, 0.7142], ["O", 0.5573, 0.6472, 0.7542], ["Ti", 0.3034, 0.076, 0.4427], ["O", 0.3063, 0.233, 0.4279], ["O", 0.9086, 0.7489, 0.4643], ["O", 0.1783, 0.0657, 0.7617], ["Ti", 0.5556, 0.1932, 0.7005], ["O", 0.7936, 0.6642, 0.8023], ["O", 0.3382, 0.7512, 0.6649], ["O", 0.1566, 0.9456, 0.5684], ["Ti", 0.1925, 0.5923, 0.6337], ["O", 0.4022, 0.7708, 0.8708], ["O", 0.6113, 0.8378, 0.6759], ["Ti", 0.4067, 0.4986, 0.5977], ["O", 0.5634, 0.9219, 0.5099], ["O", 0.0657, 0.6659, 0.4892], ["O", 0.1351, 0.8388, 0.3508], ["O", 0.0084, 0.1211, 0.8151], ["Ti", 0.0347, 0.8085, 0.624], ["O", 0.111, 0.5934, 0.846], ["O", 0.3566, 0.0642, 0.7048], ["O", 0.9159, 0.3449, 0.619], ["O", 0.0529, 0.2167, 0.5947], ["O", 0.1198, 0.3814, 0.8073], ["Ti", 0.2927, 0.3307, 0.4814], ["Ti", 0.2787, 0.1971, 0.7156], ["Ti", 0.9844, 0.4324, 0.8148], ["O", 0.6244, 0.2077, 0.7659], ["O", 0.8483, 0.1507, 0.5102], ["O", 0.7277, 0.9953, 0.4288], ["Ti", 0.8791, 0.5912, 0.5078], ["Ti", 0.2012, 0.4187, 0.7442], ["Ti", 0.7368, 0.9444, 0.509], ["O", 0.8731, 0.6156, 0.3702], ["O", 0.5386, 0.0315, 0.672], ["O", 0.5824, 0.1273, 0.4633], ["Ti", 0.8902, 0.0976, 0.7532], ["Ti", 0.024, 0.178, 0.5238], ["O", 0.9339, 0.7451, 0.5582], ["O", 0.2476, 0.5066, 0.5915], ["O", 0.7292, 0.7147, 0.6327], ["O", 0.1941, 0.8899, 0.2452], ["O", 0.8858, 0.0137, 0.8979], ["O", 0.766, 0.5019, 0.5739], ["O", 0.5301, 0.4633, 0.6379], ["O", 0.7232, 0.9252, 0.3347], ["O", 0.8196, 0.2559, 0.4108], ["O", 0.4868, 0.847, 0.7737], ["O", 0.6769, 0.778, 0.4761], ["O", 0.3658, 0.0673, 0.3762], ["Ti", 0.0007, 0.2656, 0.6536], ["O", 0.6587, 0.1819, 0.5574], ["Ti", 0.9888, 0.7888, 0.3933], ["O", 0.6439, 0.6408, 0.3806], ["O", 0.8868, 0.2541, 0.7645], ["O", 0.3897, 0.1396, 0.5094], ["O", 0.3599, 0.3453, 0.5541], ["Ta", 0.5375, 0.1714, 0.3349], ["Ti", 0.2848, 0.1456, 0.5762], ["O", 0.1305, 0.672, 0.5894], ["Ti", 0.0234, 0.9, 0.5099], ["Ti", 0.7011, 0.5187, 0.3925], ["O", 0.8958, 0.8739, 0.3733], ["O", 0.7629, 0.9429, 0.5825], ["Ti", 0.7681, 0.2412, 0.4806], ["Ti", 0.6832, 0.8122, 0.3941], ["O", 0.8251, 0.8956, 0.7367], ["Ti", 0.7221, 0.7636, 0.7888], ["O", 0.5988, 0.3467, 0.3599], ["O", 0.3345, 0.3737, 0.7513], ["O", 0.8622, 0.1778, 0.2249], ["O", 0.2503, 0.184, 0.6428], ["Ta", 0.794, 0.8998, 0.651], ["Ti", 0.7276, 0.5596, 0.6386], ["Ta", 0.4578, 0.7307, 0.7151], ["O", 0.3151, 0.6666, 0.4995], ["O", 0.6933, 0.5367, 0.7148], ["O", 0.9258, 0.5068, 0.7639], ["Ti", 0.3718, 0.9482, 0.6449], ["O", 0.9121, 0.6451, 0.6639], ["O", 0.0188, 0.7912, 0.7512], ["O", 0.4175, 0.5044, 0.4613], ["O", 0.165, 0.1341, 0.5174], ["O", 0.3939, 0.5498, 0.6774], ["O", 0.9442, 0.1555, 0.3377], ["O", 0.6076, 0.0573, 0.8649], ["O", 0.5009, 0.7746, 0.4154], ["Ti", 0.7709, 0.3413, 0.5911], ["O", 0.6719, 0.8104, 0.851], ["Ti", 0.477, 0.6694, 0.4857], ["O", 0.9258, 0.9849, 0.5023], ["O", 0.4203, 0.1192, 0.2792], ["O", 0.7368, 0.0239, 0.7935], ["H", 0.9502, 0.2512, 0.234], ["H", 0.8564, 0.0077, 0.2316], ["H", 0.1215, 0.799, 0.2397], ["H", 0.7994, 0.1956, 0.2444], ["H", 0.8069, 0.9282, 0.887], ["H", 0.8512, 0.0589, 0.9201], ["H", 0.961, 0.082, 0.8512], ["H", 0.0712, 0.219, 0.8194]]}, "definitions": "The barrier for holes is the channel's valence edge less the insulator's, and that for electrons is the insulator's conduction edge less the channel's. By our own rule, the glass's valence edge passes over one filled level for every 20 anions, which in oxides usually puts it 0.2 to 0.7 eV under the highest, and with nitrogen can put it further. Its conduction edge passes over up to as many empty levels that are spread over fewer than ten atoms.", "run_times": ["r²SCAN and HSE06 on the channel in our DFT code, 2 runs (3 to 12 atoms): 10 to 58 s each on 16 vCPUs (AMD EPYC).", "melt, quench and vibrations of the glass with PET-MAD, 6 runs (107 atoms): 2,342 to 2,543 s each on 4 vCPUs (AMD EPYC).", "r²SCAN relaxation of the glass in our DFT code, 6 runs (107 atoms): 296 to 766 s each on 16 vCPUs (AMD EPYC).", "levels of the glass in our DFT code, once with HSE06 and twice with dielectric-dependent PBE0, 6 runs (107 atoms): 340 to 568 s each on 16 vCPUs (AMD EPYC, Intel Xeon).", "melt and quench of the film with PET-MAD, 16 runs (134 atoms): 2,154 to 2,543 s each on 4 vCPUs (AMD EPYC, Intel Xeon).", "relaxation of the sheet on the film with PET-MAD and D3, 16 runs (170 atoms): 380 to 1,174 s each on 4 vCPUs (AMD EPYC, Intel Xeon).", "r²SCAN+rVV10 relaxation of the stack in our DFT code, 16 runs (170 atoms): 89 to 233 s each on 16 vCPUs (AMD EPYC, Intel Xeon)."]}